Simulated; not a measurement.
{"formula": "Cr0.5Nb1.5B3", "space_group": "Cmcm", "property": "random alloy", "of": {"alloy": "(Cr1-xNbx)2B3", "x": 0.75}, "method": {"name": "r²SCAN on a special quasirandom cell of 60 atoms, at 0 K and without the entropy of mixing", "program": "The DFT code, and icet 4.0 for the arrangement", "known_error": "We have no test on such alloys, and in our tests on eight alloys of two metals, the mixing energy missed the measured or fitted one by 17 meV per atom on average, and by 48 in Cu–Au."}, "notes": ["In our tests on metals, r²SCAN made strong magnets' moments 14% too large on average, and gave moments to many that have no magnetic order, which can also shift a mixing energy.", "Cr is spread evenly over 2 kinds of site, though real atoms may prefer one.", "The formation energy is relative to antiferromagnetic bcc Cr, bcc Nb and α-rhombohedral B.", "r²SCAN puts the magnetic metals Cr, Fe and Co too low in energy beside many of their compounds, so one that has been made can seem unstable, most of all where that element is among its competing phases. In our tests, the formation energies of CoSb, Co₂P, Zr₂Co, HfCo₂, FeGe, FeSi and Cr₃Si lay about 0.1 to 0.2 eV per atom above measured ones, but those of Pt's alloys with Cr or Fe (CrPt₃, FePt, FePt₃ and Fe₃Pt) lay about as far below."], "structure": {"cell": {"a": 3.269, "b": 19.251, "c": 3.086}, "sites": [[{"Cr": 0.25, "Nb": 0.75}, "4c", 0, 0.0692, 0.25], [{"Cr": 0.25, "Nb": 0.75}, "4c", 0, 0.7974, 0.25], ["B", "4c", 0, 0.3841, 0.25], ["B", "4c", 0, 0.4769, 0.25], ["B", "4c", 0, 0.6654, 0.25]], "relaxed_in": "r²SCAN", "starting_structure": "one between the relaxed Cr2B3 and Nb2B3, both begun in the structure of Cr2B3, which is a measured one from the Crystallography Open Database"}, "values": {"mixing_energy_meV_per_atom": 41.5, "interaction_parameter_eV_per_shared_site": 0.554, "formation_energy_eV_per_atom": -0.665, "net_spin_moment_μB_per_atom": null, "mean_sizes_of_spin_moments_in_atomic_spheres_μB": {"Cr": 2.07}, "density_g_per_cm3": 6.76, "volume_Å3_per_atom": 9.71, "volume_above_vegards_law_percent": 2.0}, "ground_state": {"method": "r²SCAN", "program": "dft", "energy_above_hull_meV_per_atom": 56}, "notes_on_the_results": {"notes": ["Among measured and predicted phases the hull is of Nb2B3 (Cmcm), CrB (I4_1/amd) and Nb5B12 (R-3m), and lies 14 meV per atom below the end members in this structure, from which the mixing energy is taken.", "The mixing energy takes the end members on the cell's own k-points, and would be 41.5 meV per atom with them on their usual meshes. In our tests on small cells of metals, the k-points left errors of up to 4 meV per atom in the mixing energy.", "The cell's spins were started in the antiferromagnetic order that was found for Cr2B3. No other start was tried, so a lower state may exist, and a real alloy's spins may be disordered. The mixing energy is taken from each end member's own lowest state, which for Nb2B3 has no moments.", "The cell's net moment of 0.07 μB per atom doesn't count as a value, since it depends on how this one arrangement shares the atoms between the two directions of spin.", "The structure is the supercell's average, in Cr2B3's symmetry, and the atoms lie up to 0.07 Å from its sites. A learned potential took the relaxation's first steps, and DFT finished it."]}, "run_times": {"this_property": ["r²SCAN single point, 9 runs (10 atoms): from 9 s (120 k-points, spin-polarised) to 47 s (640 k-points, spin-polarised, light settings) on 4 vCPUs (AMD EPYC), summing to 2.8 min.", "r²SCAN single point, 11 runs (spin-polarised): from 7 s (10 atoms, 800 k-points, light settings) to 24 s (20 atoms, 640 k-points) on 16 vCPUs (AMD EPYC), summing to 2.4 min.", "r²SCAN relaxation, 6 runs (spin-polarised): from 12 s (10 atoms, 384 k-points, 8 steps) to 47 s (20 atoms, 240 k-points, 9 steps) on 16 vCPUs (AMD EPYC), summing to 2.9 min.", "r²SCAN single point, 3 runs (10 atoms, 640 k-points, spin-polarised, light settings): 52 s to 4.6 min each on 4 vCPUs (AMD EPYC), summing to 9.1 min.", "r²SCAN single point, 5 runs (20 atoms, 320 k-points, spin-polarised, light settings): 61 s to 3.6 min each on 16 vCPUs (AMD EPYC), summing to 13 min.", "r²SCAN single point with band energies (20 atoms, 640 k-points, bands at 404 k-points, spin-polarised): 39 s on 16 vCPUs (AMD EPYC).", "The learned potential PET-MAD, first guess at the structure, which DFT may not use (10 atoms): 11 s on 4 vCPUs (AMD EPYC).", "r²SCAN single point, 5 runs (10 atoms): from 5 s (96 k-points, spin-polarised) to 13 s (440 k-points, spin-polarised, light settings) on 4 vCPUs (AMD EPYC), summing to 48 s.", "r²SCAN single point, 3 runs: from 17 s (10 atoms, 1,050 k-points) to 4.4 min (60 atoms, 175 k-points, spin-polarised) on 16 vCPUs (AMD EPYC), summing to 5.1 min.", "r²SCAN relaxation, 2 runs: 10 s (10 atoms, 384 k-points, 6 steps) and 4.9 min (60 atoms, 84 k-points, spin-polarised, 5 steps) on 16 vCPUs (AMD EPYC).", "r²SCAN single point with band energies (10 atoms, 440 k-points, bands at 387 k-points): 9 s on 16 vCPUs (AMD EPYC).", "The learned potential PET-OMat, relaxations of the shaken end members, with the choice of their supercell (60 atoms): 29 s on 4 vCPUs (Intel Xeon).", "icet and the learned potential PET-OMat, search for a special quasirandom structure, and its relaxation to start DFT from (60 atoms): 36 s on 4 vCPUs (AMD EPYC).", "Together these used 8.7 vCPU-hours.", "Its runs, timed or not, include those on its pure end members."]}}